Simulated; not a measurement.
{"formula": "NbVFe2", "space_group": "P4/mmm", "property": "orbital make-up of the electronic states", "method": {"name": "r²SCAN, with Löwdin's projections of the states", "program": "our DFT code", "known_error": "In our tests on 61 crystals, our DFT code and VASP agreed within 0.05 eV on a centre and 1 point on a share nine times in ten, but another choice of orbitals often changes a share by 10 to 60% of itself, and typically moves a centre by 0.1 eV, or by 0.3 for an early metal's d and 0.7 for a metal's p."}, "notes": ["Our DFT code projects the states on free atoms' orbitals, made orthogonal by Löwdin's method, and our own script averages over energy, so counts and shares are approximate.", "A shell's centre is the mean energy of the middle 80% of its filled states, over all its element's atoms, and its marks are the means around their 10% and 90% points. Its count includes its share of the bonds, so a formally empty shell has one too.", "Energies are from the Fermi level, and states are counted down to −12 eV, or −17 for Nb 4d and V 3d. A shell may have gaps between its marks, so its centre is a mean and needn't be a level. Weight in a distant band can pull a mark far out, and the centre too.", "Densities of states are of both spins, and are converged to about 5%, except beside narrow peaks and in dips. Those at the Fermi level are averaged over about 0.1 eV, so beside a steep edge they take in its tail.", "The rest of the states lies in shells that aren't named, such as most elements' outer s, or in no orbital, as between the atoms. Most metals' empty p shells aren't projected on, so their neighbours' counts and shares take in part of that weight.", "The remaining notes are on the crystal's structure and ground state.", "r²SCAN puts the magnetic metals Cr, Fe and Co too low in energy beside many of their compounds, so one that has been made can seem unstable, most of all where that element is among its competing phases.", "r²SCAN can give a metal moments that are too large, or that the real one lacks, and can choose the wrong order."], "structure": {"cell": {"a": 2.959, "c": 6.239}, "sites": [["Nb", "1a", 0, 0, 0], ["V", "1b", 0, 0, 0.5], ["Fe", "2h", 0.5, 0.5, 0.2742]], "relaxed_in": "r²SCAN", "starting_structure": "a calculated one from the Alexandria database"}, "values": {"filled_shells": {"Nb 4d": {"electrons_per_atom": 4.4, "centre_eV": -2.34, "lower_mark_eV": -4.4, "upper_mark_eV": -0.5}, "V 3d": {"electrons_per_atom": 3.9, "centre_eV": -2.31, "lower_mark_eV": -4.1, "upper_mark_eV": -0.7}, "Fe 3d": {"electrons_per_atom": 6.7, "centre_eV": -2.61, "lower_mark_eV": -4.1, "upper_mark_eV": -0.8}}, "states_at_the_fermi_level_per_eV_per_atom": 0.74, "mean_states_per_eV_per_atom_in_ranges_from_the_fermi_level": {"−1.5 to 0 eV": 1.03, "−0.3 to 0 eV": 0.82, "0 to 0.3 eV": 0.66, "0 to 1.5 eV": 1.09}, "shares_at_the_fermi_level_percent": {"Fe 3d": 44, "Nb 4d": 24, "V 3d": 18, "the rest": 14}, "states_at_the_fermi_level_per_eV_per_atom_of_its_element": {"Nb 4d": 0.72, "V 3d": 0.52, "Fe 3d": 0.65}}, "ground_state": {"method": "r²SCAN", "program": "our DFT code", "energy_above_hull_meV_per_atom": 103, "magnetic_order": "ferrimagnetic"}, "notes_on_the_results": {"notes": ["Within 1.5 eV of the Fermi level the density of states, per eV and atom and averaged over about 0.1 eV, is highest (1.54) at +1.25 eV. Within 1.5 eV of the Fermi level it is lowest (0.64) at +0.20 eV."]}, "run_times": {"this_property": ["Our DFT code, r²SCAN single point with density of states (4 atoms, 864 k-points, 5,324-point k-mesh for the density of states, spin-polarised): 87 s on 4 vCPUs (Intel Xeon)."]}}